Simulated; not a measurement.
{"formula": "Cs2NbNiS4", "space_group": "Fddd", "property": "orbital make-up of the electronic states", "method": {"name": "r²SCAN+rVV10, with Löwdin's projections of the states", "program": "our DFT code", "known_error": "In our tests on 61 crystals, our DFT code and VASP agreed within 0.05 eV on a centre and 1 point on a share nine times in ten, but another choice of orbitals often changes a share by 10 to 60% of itself, and typically moves a centre by 0.1 eV, or by 0.3 for an early metal's d and 0.7 for a metal's p."}, "notes": ["Our DFT code projects the states on free atoms' orbitals, made orthogonal by Löwdin's method, and our own script averages over energy, so counts and shares are approximate.", "A shell's centre is the mean energy of the middle 80% of its filled states, over all its element's atoms, and its marks are the means around their 10% and 90% points. Its count includes its share of the bonds, so a formally empty shell has one too.", "Energies are from the valence-band top, and states are counted down to −12 eV, or −17 for Cs 5p, Nb 4d and S 3p. A shell may have gaps between its marks, so its centre is a mean and needn't be a level. Weight in a distant band can pull a mark far out, and the centre too.", "The shares of the highest filled and the lowest empty state are means over any states that are degenerate with them. Those within 0.3 eV can differ, since a flatter band nearby can outweigh that state.", "The rest of the states lies in shells that aren't named, such as most elements' outer s, or in no orbital, as between the atoms. Most metals' empty p shells aren't projected on, so their neighbours' counts and shares take in part of that weight.", "The empty d shell of Cs isn't projected on, so the other atoms' shares take in part of that weight.", "These states are calculated without spin–orbit coupling, which would split Cs 5p.", "The remaining notes are on the crystal's structure and ground state.", "r²SCAN's large moments can open a gap in a chalcogenide or pnictide of Fe, Co or Ni that is really a metal, as FeSe is, though a real gap may also be over twice as wide.", "r²SCAN+rVV10 can choose the wrong magnetic order, or give one to a crystal that really has none."], "values": {"filled_shells": {"Cs 5p": {"electrons_per_atom": 6.0, "centre_eV": -8.6, "lower_mark_eV": -8.8, "upper_mark_eV": -8.4}, "Ni 3d": {"electrons_per_atom": 8.6, "centre_eV": -1.83, "lower_mark_eV": -4.0, "upper_mark_eV": -0.3}, "Nb 4d": {"electrons_per_atom": 4.0, "centre_eV": null, "lower_mark_eV": null, "upper_mark_eV": -1.1}, "S 3p": {"electrons_per_atom": 4.7, "centre_eV": -3.04, "lower_mark_eV": -4.4, "upper_mark_eV": -1.2}}, "shares_within_0.3_eV_of_the_valence_band_top_percent": {"Ni 3d": 57, "S 3p": 35, "Nb 4d": 4, "the rest": 4}, "shares_within_0.3_eV_of_the_conduction_band_bottom_percent": {"Ni 3d": 64, "S 3p": 25, "Nb 4d": 6, "the rest": 5}, "shares_of_the_highest_filled_state_percent": {"Ni 3d": 54, "S 3p": 39, "Nb 4d": 4, "the rest": 4}, "shares_of_the_lowest_empty_state_percent": {"Ni 3d": 65, "S 3p": 24, "Nb 4d": 5, "the rest": 6}}, "structure": {"origin_choice": 2, "cell": {"a": 5.582, "b": 13.78, "c": 24.763}, "sites": [["Cs", "16g", 0.125, 0.125, 0.4484], ["Ni", "8a", 0.125, 0.125, 0.125], ["Nb", "8b", 0.125, 0.125, 0.625], ["S", "32h", 0.1223, 0.2838, 0.3225]], "relaxed_in": "r²SCAN+rVV10", "starting_structure": "a calculated one from the Alexandria database"}, "ground_state": {"method": "r²SCAN+rVV10", "program": "our DFT code", "energy_above_hull_meV_per_atom": 14, "magnetic_order": "antiferromagnetic"}, "notes_on_the_results": {"notes": ["Part of Nb 4d lies far down, among the s bands, which pull its lower mark down to −9.2 eV, and can pull its centre too, which comes out at −3.52 eV, so neither is given as a value.", "The highest energy at which Cs 5p holds most of the states is −8.41 eV, and the next band begins 3.10 eV above that."]}, "run_times": {"this_property": ["Our DFT code, r²SCAN+rVV10 single point with density of states (32 atoms, 36 k-points, 240-point k-mesh for the density of states, spin-polarised): 3.3 min on 16 vCPUs (AMD EPYC)."]}}